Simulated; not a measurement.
{"formula": "Ba2Au", "space_group": "C2/m", "property": "electric field gradients and quadrupole couplings", "method": {"name": "r²SCAN+rVV10", "program": "dft", "known_error": "These runs use the DFT code's usual PAW data, as the ground state did."}, "notes": ["The gradients are for atoms at rest. Vzz is the tensor's principal value of largest size. A coupling is the size of eQVzz/h, for the isotope's tabulated quadrupole moment Q (Stone, IAEA, INDC(NDS)-0833, 2021). A site's number counts its element's sites in the structure's order.", "Spin–orbit coupling is left out, which can move the gradients at and beside Au. In our tests it moved some heavy elements' by next to nothing, and Bi's in Bi₂Se₃ by over half.", "The gradients are those of the magnetic state, whose order, uneven filling of the orbitals or slight distortion can give a site a gradient or an asymmetry that the structure's symmetry forbids. Where it makes a site's atoms differ, the largest is given. An NQR line leaves out the hyperfine field of that order, which would split it."], "caution": "Some of these results are doubtful; see the notes after them.", "structure": {"cell": {"a": 15.364, "b": 4.317, "c": 9.891, "beta": 127.99}, "sites": [["Ba", "4i", 0.0822, 0, 0.407], ["Ba", "4i", 0.3296, 0, 0.922], ["Au", "4i", 0.3801, 0, 0.2996]], "relaxed_in": "r²SCAN+rVV10", "starting_structure": "a calculated one from the Alexandria database"}, "values": {"sites": {"Ba1": {"Vzz_1e21_V_per_m2": 2.17, "asymmetry": 0.34, "isotope": "137Ba", "quadrupole_coupling_size_MHz": 12.4, "highest_NQR_line_MHz": 6.31}, "Ba2": {"Vzz_1e21_V_per_m2": -2.35, "asymmetry": 0.32, "isotope": "137Ba", "quadrupole_coupling_size_MHz": 13.4, "highest_NQR_line_MHz": 6.81}, "Au": {"Vzz_1e21_V_per_m2": -7.19, "asymmetry": 0.42, "Vzz_axis": "at 80° to its shortest bond (to Ba)", "isotope": "197Au", "quadrupole_coupling_size_MHz": 95.1, "highest_NQR_line_MHz": 48.9}}}, "ground_state": {"method": "r²SCAN+rVV10", "program": "dft", "energy_above_hull_meV_per_atom": 5, "magnetic_order": "ferromagnetic", "kind_of_order_is_decided_in_this_method": false}, "notes_on_the_results": {"notes": ["The gradient at Au is less sure than the known error says. Those of linear gold(I) were 11 to 38% too small, and those of square-planar gold(III) up to 1.9 mm/s off, most of all where the measured one is near zero.", "At Ba1 and Ba2, a coarser mesh of k-points may change the gradient by up to a quarter, or by 0.04 × 10²¹ V/m² where it is small.", "The remaining notes are on the crystal's structure and ground state.", "The magnetic order is undecided, since a rougher run with opposed spins, which are slight within the atomic spheres, ended near or below parallel spins and wasn't followed up. DFT often gives a metal weak moments that the real one lacks, so this one's may not be real."]}, "run_times": {"this_property": ["r²SCAN+rVV10 single point with electric field gradients (6 atoms, 1,728 k-points, spin-polarised): 5.0 min on 16 vCPUs (Intel Xeon).", "r²SCAN+rVV10 single point with electric field gradients on a coarser k-mesh as a check (6 atoms, 800 k-points, spin-polarised): 2.5 min on 16 vCPUs (Intel Xeon).", "Together these used 2.0 vCPU-hours."]}}